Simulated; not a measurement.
{"material": "amorphous SiO₂/largely crystalline HfO₂ with an oxide layer of 50% P and 50% Y", "family": "dipole layers between amorphous silica and largely crystalline hafnia", "design": {"dopant": "P", "codopant": "Y", "share": 50}, "added_cations_1e14_per_cm2": {"P": 3.63, "Y": 3.63}, "method": "Learned potentials made this structure. NEP89 quenched the two films, and PET-MAD relaxed them, and then, with every mass set to 25 u, melted the middle of the stack at 5000 K, held it at 3200 K for 4.5 ps, cooled it to 1400 K in 9 ps and then to 100 K, and relaxed it. r²SCAN at 500 eV (PAW, Γ point, dipole correction) then relaxed it for up to 12 steps, towards 0.12 eV/Å. Atoms tagged 0 stayed where the potentials put them, and those tagged 2 moved as one body. A threshold shift is the vacuum step of a blank, which is the same stack with a layer of HfO₂, less this stack's. In trials with P alone, no chain of bonds joined the silica to the hafnia in 3 of 16 cells. The shift of such a cell is that of two separate faces with the oxide between them, and not of a bonded gate stack.", "check_against_measurements": "This method missed its check: for six elements, differences between mean shifts were 0.32 V off, where 0.25 was allowed and predicting no change gives 0.44. That supports a large change's direction, and not its size. The other quantities are unchecked. No measured shift was compared for P. Measured with Y alone, in other stacks: −0.14 V for 0.1 nm of its oxide, and −0.22 V for 0.7 nm (Zheng et al., IEEE Transactions on Electron Devices, 2022).", "limits": "There is no silicon channel, gate metal or fixed charge, and the layer was put at the interface by hand. The potentials have no explicit long-range electrostatics. PET-MAD's energies favour large dipoles more than r²SCAN's do, so it probably exaggerates differences between layers. The slab's free faces can set its gap.", "note": "This is one small glass. Its step scatters by about 0.8 V from glass to glass, so only the mean of many is a prediction. A state's shares are as the DFT code divides it among the atoms, and another division would give other shares.", "caution": "Some of these results are doubtful; see the notes after them.", "zero_of_the_shifts": "The blank only adds HfO₂ to HfO₂, which should shift nothing, yet its vacuum step lies 0.26 ± 0.05 V from that of the stack with no layer, for an unknown cause. So the zero of these shifts is unsure by about that much, and those from the blank were mostly more negative than the measured ones.", "threshold_shift_of_all_cells_V": {"mean": -0.352, "standard_error": 0.103, "cells": 126, "mean_from_the_stack_with_no_layer": -0.091}, "r2SCAN": {"vacuum_step_hafnia_less_silica_eV": -2.595, "slab_gap_eV": 3.652, "highest_filled_state_shares": {"Si": 0.03, "O": 0.94, "Hf": 0.0, "Y": 0.02, "P": 0.0}, "lowest_empty_state_shares": {"Si": 0.0, "O": 0.4, "Hf": 0.6, "Y": 0.0, "P": 0.0}, "threshold_shift_V": 0.193, "largest_force_left_eV_per_angstrom": 1.557, "dopants": {"P": {"effective_coordination_number": 3.92, "oxygen_bond_angstrom": 1.539, "share_of_its_oxygens_on_Si": 0.07, "share_of_its_oxygens_on_Hf": 0.53}, "Y": {"effective_coordination_number": 5.17, "oxygen_bond_angstrom": 2.263, "share_of_its_oxygens_on_Si": 0.76, "share_of_its_oxygens_on_Hf": 0.1}}, "Si_O_Si_bridges": 42, "oxygens_on_one_Si": 12, "O_O_bonds": 0}, "structure_from_the_learned_potentials": {"cell_angstrom": [10.5, 10.5, 30.0], "elements": "Si O O O O O Si Si Si O O Si O O O O Si O Si O O Si Si O O O Si O O Si O O Si Si O Si O Si O O Si Si Si O O O O O Si O O O O O O O O O Si O O O Si O Si O Si O O O Si O Hf Hf Hf O O O O O O O O O O O O Hf Hf Hf O O Hf Hf Hf O Hf Hf O Hf Hf O O O O O Hf O O O Hf Hf O Hf O O O Hf O Hf O O O O O O O O Hf O O O O O O Hf Hf Hf O Hf O O O O O O O Y O P Y O Y O O O O O P O P O P O Y O O O", "tags": "111000101110100101011000000101000111100011001001010100101011011010010101222211222112211111121122212121211122111121112212211112222212212122211122111111111111111111111111", "positions_angstrom": [[9.574, 5.325, 11.456], [8.966, 5.141, 9.988], [4.774, 0.534, 10.298], [1.648, 9.165, 5.751], [3.771, 7.743, 5.373], [7.476, 1.032, 6.014], [4.804, 0.477, 11.926], [8.667, 5.42, 8.427], [9.896, 7.107, 15.266], [2.355, 5.852, 11.421], [5.958, 4.473, 12.301], [5.131, 8.196, 6.16], [1.858, 8.284, 11.926], [7.151, 5.95, 8.308], [3.136, 3.356, 7.317], [8.667, 8.038, 14.932], [9.757, 3.975, 6.405], [7.116, 6.979, 12.286], [4.71, 3.02, 7.289], [6.014, 1.558, 12.386], [1.831, 4.239, 9.538], [0.182, 9.459, 6.367], [2.316, 7.725, 6.07], [6.136, 0.165, 8.036], [9.752, 8.157, 6.03], [8.655, 4.036, 7.594], [6.038, 0.501, 6.477], [3.525, 0.996, 12.683], [9.465, 2.635, 5.6], [1.865, 4.356, 11.16], [4.958, 1.707, 6.351], [1.26, 6.576, 5.65], [10.224, 6.617, 6.215], [3.067, 7.262, 11.5], [3.082, 3.842, 16.892], [7.484, 1.616, 11.62], [0.501, 7.196, 14.042], [5.891, 5.716, 7.319], [1.317, 1.88, 8.618], [0.708, 3.971, 7.122], [5.779, 1.27, 9.25], [6.995, 5.514, 12.922], [0.189, 0.71, 8.777], [9.818, 6.382, 7.786], [10.047, 9.164, 12.522], [0.458, 9.828, 7.943], [9.933, 0.17, 5.651], [7.151, 1.617, 10.035], [9.016, 1.282, 6.368], [8.575, 2.626, 12.082], [6.062, 6.858, 6.144], [10.408, 0.394, 10.363], [9.345, 1.273, 7.988], [4.539, 5.926, 8.21], [3.639, 7.665, 10.045], [2.402, 7.455, 7.68], [10.17, 6.819, 11.527], [9.585, 5.311, 5.477], [9.928, 0.189, 11.917], [2.757, 3.368, 11.978], [4.741, 8.423, 7.731], [6.806, 5.433, 14.538], [0.44, 7.808, 12.533], [5.104, 2.772, 8.833], [4.567, 8.509, 13.638], [5.697, 9.625, 5.654], [1.774, 3.389, 8.187], [0.31, 4.269, 11.75], [5.662, 4.224, 6.719], [3.269, 9.169, 14.256], [3.788, 7.325, 8.487], [5.298, 9.526, 12.446], [4.379, 4.598, 24.187], [7.879, 9.851, 24.205], [6.129, 1.934, 23.09], [7.879, 0.819, 22.813], [6.087, 2.112, 20.986], [9.67, 10.064, 20.754], [6.131, 8.556, 24.574], [4.38, 3.345, 22.602], [7.883, 8.6, 22.62], [5.318, 5.166, 17.017], [5.804, 8.291, 14.592], [6.127, 5.746, 24.62], [6.126, 0.5, 24.626], [4.34, 10.37, 18.862], [1.408, 9.669, 16.287], [2.668, 6.398, 18.992], [4.21, 9.045, 20.427], [7.526, 5.394, 16.334], [6.425, 7.354, 20.84], [4.379, 0.818, 22.805], [5.913, 6.271, 19.204], [0.69, 3.486, 20.474], [4.378, 9.853, 24.202], [0.879, 0.819, 22.806], [0.879, 4.6, 24.192], [8.005, 3.51, 20.578], [4.381, 8.598, 22.618], [6.171, 0.864, 19.114], [7.878, 4.598, 24.19], [0.792, 1.904, 19.182], [2.629, 0.502, 24.623], [1.138, 2.867, 15.376], [6.386, 4.637, 20.314], [1.526, 4.915, 19.434], [2.631, 7.188, 23.099], [9.626, 3.306, 24.565], [6.044, 9.922, 20.707], [2.368, 10.122, 20.415], [4.602, 3.492, 20.519], [0.712, 8.773, 20.474], [9.632, 8.559, 24.576], [7.913, 8.851, 20.563], [9.587, 2.129, 21.026], [7.797, 10.051, 18.948], [7.88, 6.074, 22.807], [9.628, 1.937, 23.094], [3.076, 6.247, 16.946], [9.63, 7.19, 23.1], [2.631, 5.747, 24.62], [2.506, 7.483, 20.877], [9.607, 7.554, 20.888], [4.14, 5.188, 19.58], [2.725, 2.483, 20.855], [2.63, 3.307, 24.558], [0.874, 3.346, 22.608], [9.63, 0.502, 24.627], [2.629, 1.936, 23.088], [7.878, 3.347, 22.605], [9.549, 4.602, 20.289], [9.629, 5.747, 24.62], [0.881, 6.071, 22.806], [1.637, 8.136, 18.471], [0.879, 8.597, 22.618], [9.468, 0.903, 19.143], [0.879, 9.853, 24.201], [6.13, 7.189, 23.098], [6.128, 3.304, 24.559], [2.792, 1.225, 19.121], [7.844, 2.129, 19.191], [7.397, 6.533, 17.969], [4.38, 6.072, 22.801], [2.629, 8.559, 24.572], [6.679, 1.301, 17.017], [0.211, 1.091, 13.017], [7.818, 3.548, 16.95], [9.763, 3.067, 13.801], [8.156, 2.092, 14.998], [2.463, 2.63, 16.101], [4.422, 3.33, 13.25], [8.246, 0.161, 11.976], [2.131, 0.36, 14.278], [8.636, 5.024, 12.751], [9.429, 5.59, 15.606], [10.435, 9.626, 18.382], [0.033, 7.626, 16.721], [4.526, 2.337, 18.928], [3.93, 5.134, 16.34], [4.445, 7.666, 19.022], [7.941, 2.031, 16.526], [3.459, 2.133, 15.039], [0.776, 8.835, 17.337], [2.362, 1.528, 17.148], [7.478, 8.741, 13.331], [4.154, 7.247, 12.672], [9.219, 1.422, 17.138], [3.958, 4.945, 14.855]]}, "structure_after_r2SCAN": {"cell_angstrom": [10.5, 10.5, 30.0], "elements": "Si O O O O O Si Si Si O O Si O O O O Si O Si O O Si Si O O O Si O O Si O O Si Si O Si O Si O O Si Si Si O O O O O Si O O O O O O O O O Si O O O Si O Si O Si O O O Si O Hf Hf Hf O O O O O O O O O O O O Hf Hf Hf O O Hf Hf Hf O Hf Hf O Hf Hf O O O O O Hf O O O Hf Hf O Hf O O O Hf O Hf O O O O O O O O Hf O O O O O O Hf Hf Hf O Hf O O O O O O O Y O P Y O Y O O O O O P O P O P O Y O O O", "tags": "111000101110100101011000000101000111100011001001010100101011011010010101222211222112211111121122212121211122111121112212211112222212212122211122111111111111111111111111", "positions_angstrom": [[9.783, 5.42, 11.312], [9.055, 5.105, 9.943], [4.924, 0.477, 10.293], [1.648, 9.165, 5.751], [3.771, 7.743, 5.373], [7.476, 1.032, 6.014], [4.863, 0.605, 11.899], [8.667, 5.42, 8.427], [9.925, 6.987, 15.032], [2.485, 5.994, 11.446], [6.253, 4.691, 11.437], [5.131, 8.196, 6.16], [1.891, 8.478, 11.903], [7.151, 5.95, 8.308], [3.136, 3.356, 7.317], [8.491, 7.661, 14.747], [9.757, 3.975, 6.405], [7.283, 7.206, 11.998], [4.71, 3.02, 7.289], [6.006, 1.805, 12.264], [1.924, 4.294, 9.512], [0.182, 9.459, 6.367], [2.316, 7.725, 6.07], [6.136, 0.165, 8.036], [9.752, 8.157, 6.03], [8.655, 4.036, 7.594], [6.038, 0.501, 6.477], [3.42, 0.898, 12.406], [9.465, 2.635, 5.6], [2.08, 4.473, 11.119], [4.958, 1.707, 6.351], [1.26, 6.576, 5.65], [10.224, 6.617, 6.215], [3.112, 7.456, 11.482], [3.112, 4.23, 16.408], [7.518, 1.818, 11.528], [0.468, 7.228, 13.82], [5.891, 5.716, 7.319], [1.317, 1.88, 8.618], [0.708, 3.971, 7.122], [5.823, 1.286, 9.221], [7.134, 5.658, 12.4], [0.189, 0.71, 8.777], [9.818, 6.382, 7.786], [9.954, 9.22, 12.432], [0.458, 9.828, 7.943], [9.933, 0.17, 5.651], [7.208, 1.683, 9.952], [9.016, 1.282, 6.368], [8.691, 2.809, 11.838], [6.062, 6.858, 6.144], [10.395, 0.416, 10.354], [9.345, 1.273, 7.988], [4.539, 5.926, 8.21], [3.657, 7.782, 10.012], [2.402, 7.455, 7.68], [10.35, 6.929, 11.245], [9.585, 5.311, 5.477], [9.898, 0.301, 11.892], [3.049, 3.499, 11.85], [4.741, 8.423, 7.731], [6.553, 5.32, 13.926], [0.446, 7.931, 12.351], [5.104, 2.772, 8.833], [4.676, 8.681, 13.72], [5.697, 9.625, 5.654], [1.774, 3.389, 8.187], [0.503, 4.393, 11.703], [5.662, 4.224, 6.719], [3.475, 9.393, 14.456], [3.788, 7.325, 8.487], [5.478, 9.787, 12.662], [4.261, 5.198, 23.574], [7.761, 10.451, 23.592], [6.011, 2.534, 22.478], [7.761, 1.419, 22.2], [5.966, 2.678, 20.39], [9.551, 10.637, 20.142], [6.012, 9.156, 23.962], [4.262, 3.945, 21.99], [7.765, 9.2, 22.007], [5.17, 5.79, 16.494], [5.941, 8.166, 14.547], [6.009, 6.346, 24.007], [6.008, 1.1, 24.014], [4.217, 10.886, 18.294], [0.96, 9.932, 15.634], [2.517, 6.927, 18.46], [4.105, 9.56, 19.825], [7.315, 6.024, 15.69], [6.279, 7.921, 20.244], [4.261, 1.418, 22.192], [5.779, 6.803, 18.613], [0.563, 4.015, 19.83], [4.26, 10.452, 23.589], [0.76, 1.419, 22.193], [0.761, 5.2, 23.58], [7.879, 4.08, 19.959], [4.263, 9.198, 22.006], [6.026, 1.397, 18.554], [7.759, 5.198, 23.578], [0.684, 2.404, 18.524], [2.511, 1.102, 24.01], [1.322, 3.268, 14.785], [6.239, 5.198, 19.774], [1.369, 5.421, 18.761], [2.512, 7.788, 22.487], [9.507, 3.906, 23.953], [5.934, 10.465, 20.123], [2.249, 10.674, 19.852], [4.472, 4.036, 19.917], [0.583, 9.354, 19.888], [9.514, 9.158, 23.963], [7.8, 9.383, 19.937], [9.476, 2.694, 20.403], [7.669, 10.605, 18.35], [7.762, 6.674, 22.194], [9.51, 2.537, 22.482], [2.835, 6.652, 16.419], [9.512, 7.789, 22.488], [2.513, 6.347, 24.007], [2.395, 8.046, 20.303], [9.498, 8.114, 20.306], [3.991, 5.724, 19.006], [2.582, 3.034, 20.256], [2.512, 3.907, 23.945], [0.756, 3.946, 21.996], [9.512, 1.102, 24.014], [2.511, 2.535, 22.476], [7.76, 3.946, 21.992], [9.426, 5.132, 19.604], [9.511, 6.347, 24.008], [0.762, 6.671, 22.194], [1.576, 8.74, 17.92], [0.761, 9.197, 22.006], [9.322, 1.448, 18.502], [0.761, 10.453, 23.588], [6.012, 7.789, 22.486], [6.01, 3.904, 23.947], [2.671, 1.732, 18.545], [7.716, 2.652, 18.622], [7.305, 7.028, 17.452], [4.262, 6.671, 22.189], [2.511, 9.159, 23.96], [6.468, 1.794, 16.508], [0.189, 1.166, 12.996], [7.414, 4.129, 16.44], [9.769, 3.286, 13.663], [7.803, 2.64, 14.484], [2.622, 3.026, 15.52], [4.867, 3.905, 12.949], [8.225, 0.354, 11.994], [2.234, 0.56, 14.11], [8.794, 5.243, 12.585], [9.446, 5.488, 15.343], [10.146, 9.971, 17.791], [-0.041, 7.768, 16.411], [4.385, 2.853, 18.359], [3.786, 5.62, 15.83], [4.311, 8.187, 18.423], [7.647, 2.647, 16.008], [3.706, 2.574, 14.568], [0.534, 9.156, 16.819], [2.406, 1.846, 16.498], [7.532, 8.875, 13.171], [4.221, 7.561, 12.615], [9.021, 2.101, 16.531], [3.831, 5.408, 14.358]]}, "notes_on_the_results": {"known_limit": "The melt's height was fixed by an assumed volume for each oxide, mostly near its crystal's, so the added thickness largely repeats that input, and says little about which volumes suit a glass. Also, the blank's own HfO₂ opens about two Si–O–Si bridges a cell, and leaves about four more oxygens on one Si, so a gain in bridges against the blank needn't mean that a layer makes any. "}, "run_times": ["melt and quench of 2 cells with the learned potential PET-MAD, 64 runs (168 atoms): 2,067 to 4,628 s each on 4 vCPUs (AMD EPYC, Intel Xeon).", "r²SCAN relaxation, 128 runs (168 atoms): 126 to 1,154 s each on 16 vCPUs (AMD EPYC, Intel Xeon).", "HSE06 single point, 4 runs (168 atoms): 426 to 1,003 s each on 16 vCPUs (AMD EPYC, Intel Xeon)."]}